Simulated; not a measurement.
{"formula": "Mg3Sc4S8", "space_group": "C2/m", "property": "orbital make-up of the electronic states", "method": {"name": "r²SCAN, with Löwdin's projections of the states", "program": "our DFT code", "known_error": "In our tests on 61 crystals, our DFT code and VASP agreed within 0.05 eV on a centre and 1 point on a share nine times in ten, but another choice of orbitals often changes a share by 10 to 60% of itself, and typically moves a centre by 0.1 eV, or by 0.3 for an early metal's d and 0.7 for a metal's p."}, "notes": ["Our DFT code projects the states on free atoms' orbitals, made orthogonal by Löwdin's method, and our own script averages over energy, so counts and shares are approximate.", "A shell's centre is the mean energy of the middle 80% of its filled states, over all its element's atoms, and its marks are the means around their 10% and 90% points. Its count includes its share of the bonds, so a formally empty shell has one too.", "Energies are from the Fermi level, and states are counted down to −17 eV. A shell may have gaps between its marks, so its centre is a mean and needn't be a level. Weight in a distant band can pull a mark far out, and the centre too.", "Densities of states are of both spins, and are converged to about 5%, except beside narrow peaks and in dips. Those at the Fermi level are averaged over about 0.1 eV, so beside a steep edge they take in its tail.", "The rest of the states lies in shells that aren't named, such as most elements' outer s, or in no orbital, as between the atoms. Most metals' empty p shells aren't projected on, so their neighbours' counts and shares take in part of that weight.", "The d shell of Sc is wide enough to take in part of the neighbours' states, so its weight in the filled states and at the Fermi level can be too high."], "structure": {"cell": {"a": 10.39, "b": 10.378, "c": 7.352, "beta": 134.74}, "sites": [["Mg", "2a", 0, 0, 0], ["Mg", "4e", 0.25, 0.25, 0], ["Sc", "2b", 0, 0.5, 0], ["Sc", "2d", 0, 0.5, 0.5], ["Sc", "4f", 0.25, 0.25, 0.5], ["S", "4g", 0, 0.2482, 0], ["S", "4h", 0, 0.2509, 0.5], ["S", "4i", 0.2501, 0, 0.4989], ["S", "4i", 0.2532, 0, 0.0072]], "relaxed_in": "r²SCAN", "starting_structure": "a calculated one from the Alexandria database"}, "values": {"filled_shells": {"Sc 3d": {"electrons_per_atom": 1.8, "centre_eV": null, "lower_mark_eV": null, "upper_mark_eV": -0.2}, "S 3p": {"electrons_per_atom": 5.0, "centre_eV": -4.82, "lower_mark_eV": -6.6, "upper_mark_eV": -3.4}}, "states_at_the_fermi_level_per_eV_per_atom": 0.28, "mean_states_per_eV_per_atom_in_ranges_from_the_fermi_level": {"−1.5 to 0 eV": 0.089, "−0.3 to 0 eV": 0.24, "0 to 0.3 eV": 0.33, "0 to 1.5 eV": 0.69}, "shares_at_the_fermi_level_percent": {"Sc 3d": 84, "S 3p": 7, "the rest": 9}, "states_at_the_fermi_level_per_eV_per_atom_of_its_element": {"Sc 3d": 0.9, "S 3p": 0.039}}, "ground_state": {"method": "r²SCAN", "program": "our DFT code", "energy_above_hull_meV_per_atom": 50, "magnetic_order": "none"}, "notes_on_the_results": {"notes": ["Part of Sc 3d lies far down, among the s bands, which pull its lower mark down to −10.7 eV, and can pull its centre too, which comes out at −4.17 eV, so neither is given as a value.", "Within 1.5 eV of the Fermi level the density of states, per eV and atom and averaged over about 0.1 eV, is highest (1.36) at +1.40 eV. Unaveraged, it is under 0.002, as in a gap or a very light band, from about −2.53 to −0.98 eV."]}, "run_times": {"this_property": ["Our DFT code, r²SCAN single point with density of states (15 atoms, 252 k-points, 1,573-point k-mesh for the density of states): 45 s on 16 vCPUs (AMD EPYC)."]}}